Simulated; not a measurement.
{"formula": "BaNi9P5", "space_group": "P6_3/mmc", "property": "orbital make-up of the electronic states", "method": {"name": "r²SCAN, with Löwdin's projections of the states", "program": "our DFT code", "known_error": "In our tests on 61 crystals, our DFT code and VASP agreed within 0.05 eV on a centre and 1 point on a share nine times in ten, but another choice of orbitals often changes a share by 10 to 60% of itself, and typically moves a centre by 0.1 eV, or by 0.3 for an early metal's d and 0.7 for a metal's p."}, "notes": ["Our DFT code projects the states on free atoms' orbitals, made orthogonal by Löwdin's method, and our own script averages over energy, so counts and shares are approximate.", "A shell's centre is the mean energy of the middle 80% of its filled states, over all its element's atoms, and its marks are the means around their 10% and 90% points. Its count includes its share of the bonds, so a formally empty shell has one too.", "Energies are from the Fermi level, and states are counted down to −12 eV, or −17 for Ba 5p and P 3p. A shell may have gaps between its marks, so its centre is a mean and needn't be a level. Weight in a distant band can pull a mark far out, and the centre too.", "Densities of states are of both spins, and are converged to about 5%, except beside narrow peaks and in dips. Those at the Fermi level are averaged over about 0.1 eV, so beside a steep edge they take in its tail.", "The rest of the states lies in shells that aren't named, such as most elements' outer s, or in no orbital, as between the atoms. Most metals' empty p shells aren't projected on, so their neighbours' counts and shares take in part of that weight.", "The empty d shell of Ba is projected on for the shares, and not for the counts.", "The d shell of Ba is wide enough to take in part of the neighbours' states, so its weight at the Fermi level can be too high.", "These states are calculated without spin–orbit coupling, which would split Ba 5p."], "values": {"filled_shells": {"Ba 5p": {"electrons_per_atom": 6.0, "centre_eV": -13.12, "lower_mark_eV": -13.8, "upper_mark_eV": -11.4}, "Ni 3d": {"electrons_per_atom": 8.9, "centre_eV": -2.39, "lower_mark_eV": -4.6, "upper_mark_eV": -0.9}, "P 3p": {"electrons_per_atom": 3.9, "centre_eV": -5.07, "lower_mark_eV": -7.2, "upper_mark_eV": -1.5}}, "states_at_the_fermi_level_per_eV_per_atom": 0.55, "mean_states_per_eV_per_atom_in_ranges_from_the_fermi_level": {"−1.5 to 0 eV": 0.96, "−0.3 to 0 eV": 0.58, "0 to 0.3 eV": 0.44, "0 to 1.5 eV": 0.35}, "shares_at_the_fermi_level_percent": {"Ni 3d": 65, "P 3p": 22, "Ba 5d": 7, "the rest": 7}, "states_at_the_fermi_level_per_eV_per_atom_of_its_element": {"Ba 5d": 0.53, "Ni 3d": 0.59, "P 3p": 0.36}}, "structure": {"cell": {"a": 6.469, "c": 10.806}, "sites": [["Ba", "2a", 0, 0, 0], ["Ni", "6h", 0.2033, 0.4066, 0.25], ["Ni", "12k", 0.4643, 0.9286, 0.6077], ["P", "4f", "1/3", "2/3", 0.0609], ["P", "6h", 0.8245, 0.649, 0.25]], "relaxed_in": "r²SCAN", "starting_structure": "a calculated one from the Materials Project"}, "ground_state": {"method": "r²SCAN", "program": "our DFT code", "energy_above_hull_meV_per_atom": 0, "magnetic_order": "none"}, "notes_on_the_results": {"notes": ["Within 1.5 eV of the Fermi level the density of states, per eV and atom and averaged over about 0.1 eV, is highest (2.09) at the lower end of that range. Within 1.5 eV of the Fermi level it is lowest (0.30) at +0.95 eV."]}, "run_times": {"this_property": ["Our DFT code, r²SCAN single point with density of states, 2 runs (30 atoms, 196 k-points, 864-point k-mesh for the density of states): 52 to 72 s each on 16 vCPUs (AMD EPYC).", "Of these, the runs added for the analysis of the shells (methods run: r²SCAN) used 14 vCPU-minutes.", "Of these, the runs added for the analysis of the Fermi level (methods run: r²SCAN) used 19 vCPU-minutes.", "A calculation may also rest on runs that weren't added for it."]}}